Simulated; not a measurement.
{"formula": "Sr2RhAu3Sn4", "space_group": "P-4m2", "property": "Mössbauer parameters", "of": {"nucleus": "119Sn"}, "method": {"name": "r²SCAN", "program": "dft", "known_error": "In our tests its isomer shifts missed 27 measured ones by 0.12 mm/s on average, and its splittings were typically a quarter off, and too large for tin(II)."}, "notes": ["The parameters are for atoms at rest. Velocities are for the γ ray of 23.87 keV. The splitting has the sign of eQVzz, for the excited level's tabulated quadrupole moment Q of −132 mb (Stone, IAEA, INDC(NDS)-0833, 2021). A site's number counts its element's sites in the structure's order.", "The isomer shift is against CaSnO₃ or SnO₂, from the density at the nucleus by a straight line that is fitted to the measured shifts of 27 sites. How well it ranks similar crystals hasn't been tested.", "Spin–orbit coupling is left out, which can move the gradients at and beside Au and Sn. In our tests it moved some heavy elements' by next to nothing, and Bi's in Bi₂Se₃ by over half."], "structure": {"cell": {"a": 4.663, "c": 11.24}, "sites": [["Sr", "2g", 0, 0.5, 0.2407], ["Rh", "1a", 0, 0, 0], ["Au", "1b", 0.5, 0.5, 0], ["Au", "2g", 0, 0.5, 0.6418], ["Sn", "1c", 0.5, 0.5, 0.5], ["Sn", "1d", 0, 0, 0.5], ["Sn", "2g", 0, 0.5, 0.8816]], "relaxed_in": "r²SCAN", "starting_structure": "a calculated one from the Alexandria database"}, "values": {"sites": {"Sn1": {"isomer_shift_mm_per_s": 2.17, "quadrupole_splitting_mm_per_s": 1.03, "Vzz_1e21_V_per_m2": -12.4, "asymmetry": 0, "Vzz_axis": "along c"}, "Sn2": {"isomer_shift_mm_per_s": 2.18, "quadrupole_splitting_mm_per_s": 1.02, "Vzz_1e21_V_per_m2": -12.3, "asymmetry": 0, "Vzz_axis": "along c"}, "Sn3": {"isomer_shift_mm_per_s": 1.7, "quadrupole_splitting_mm_per_s": 0.46, "Vzz_1e21_V_per_m2": -5.47, "asymmetry": 0.36, "Vzz_axis": "at right angles to c"}}, "mean_isomer_shift_mm_per_s": 1.94}, "ground_state": {"method": "r²SCAN", "program": "dft", "energy_above_hull_meV_per_atom": 52, "magnetic_order": "none"}, "notes_on_the_results": {"notes": ["By Löwdin's projections, Sn1's valence shell holds 1.52 s and 2.81 p electrons, of which the p orbital along the axis of Vzz holds 1.09 electrons, and the two across it 0.86 each on average; Sn2's valence shell holds 1.53 s and 2.81 p electrons, of which the p orbital along the axis of Vzz holds 1.09 electrons, and the two across it 0.86 each on average; Sn3's valence shell holds 1.39 s and 2.96 p electrons, of which the p orbital along the axis of Vzz holds 0.97 electrons, and the two across it 0.99 each on average. These counts move charge from anions to cations, so they compare only between sites with like neighbours, and to about 0.03 electron. In our tests such counts followed large changes of a gradient, but not always those of about 10%. In a few test crystals an s electron was worth about +3.6 mm/s of shift, and a p electron −0.4."]}, "run_times": {"this_property": ["r²SCAN single point with electric field gradients, 2 runs (10 atoms): 27 s (768 k-points) and 48 s (1,620 k-points) on 16 vCPUs (AMD EPYC).", "r²SCAN single point (10 atoms, 384 k-points): 40 s on 4 vCPUs (AMD EPYC).", "Together these used 23 vCPU-minutes."]}}